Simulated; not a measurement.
{"film": "amorphous In–Ga–Zn oxide (In:Ga:Zn = 1:1:2)", "defect": "one added H", "series": "Added H atoms in amorphous In–Ga–Zn oxide (In:Ga:Zn = 1:1:2), from site to site", "method": "Plane-wave PAW DFT in our DFT code, at the one k-point (¼, ¼, ¼) and at the film's own fixed lattice. r²SCAN found the structures, with the middle of a smooth cutoff at 330 eV in the searches and then at 540 eV. HSE06, DD-PBE0 and HISS are single points at those structures, at 510 eV. DD-PBE0 has 1/ε∞ = 0.28 of exact exchange, by the film's calculated ε∞, and HISS is a double range-separated hybrid. An even number of electrons was relaxed without spin, and then tested for a lower magnetic state in r²SCAN, but in the hybrids only at saddles with a narrow gap. \"HSE06, relaxed\" is no single point, but has each structure converged again in HSE06. At each charge DFT relaxed starting structures about the site, and for a full shell that stayed there a learned potential proposed more. The lowest form at the site was taken, which needn't be the lowest in the cell. Where hops were searched, it then settled, step by step, into any lower minimum that it reaches with its electrons kept, either over less than 0.2 eV or, if that minimum is no hop away, by a way no higher than its lowest hop. Values are for the settled form unless they say otherwise. H was searched throughout one sphere, of radius 3.5 Å about an O, so its forms lie at different places. At +1 it's a hydroxyl. At −1 it was searched as H⁻ on metal, and separately as a hydroxyl beside two electrons that metals trap within 4.2 Å of the H, and a level takes the lower of those in each method unless it says otherwise. That second search mostly began by drawing two metals together as the O between them made way. It had no learned potential, hops or settling, so how fast its form arises is unknown, and charge 0 wasn't started from it. A formation energy has the Fermi level at the conduction edge, counts O from ½O₂ and H from ½H₂ at rest, and has Kumagai and Oba's correction for a charge's images. A level (q/q′) is the Fermi level at which those charges tie. Levels are counted from the same method's conduction edge in the perfect cell, with its atoms at rest, so a negative one is in the gap and a positive one in the band. That edge is at Γ, from a 2×2×2 mesh. Electrons that spread over more than a quarter of the atoms are the band's, and give no value. Atoms' shares and charges, lengths and harmonic wavenumbers are r²SCAN's. A free energy adds the ideal gas and three modes for each atom that comes or goes, and no other change in the film's vibrations or edges. To see whether the glass itself had relaxed, each full shell's form was undone, with any missing O put back in the best of up to 25 holes. A form one hop away wasn't, and may include such a gain. It's the end of one of the lowest few hops, and others may end lower. In, Ga and Zn count as bonded to O within 2.65, 2.35 and 2.5 Å, and to H within 2.45, 2.2 and 2.25. A bond to O is broken or made if it passes that by 0.15 Å on both sides. Coordinates are in Å from the O, the vacant site, the H or the middle of two H.", "film's_making": "The film is modelled by 8 cubic, periodic and stoichiometric cells of 162 atoms, with no surface and no hydrogen of their own. A learned potential cooled each from a melt, at 30 K/ps from 1,900 to 700 K, at no pressure. Most compositions were cooled more slowly, but those like this one then tend to crystallise. r²SCAN relaxed the cells to zero pressure, though a cube keeps a shear stress of about 1 GPa, and aged them: it put a vacancy (neutral, and +2) or a proton at each O, or a hydride beside each metal atom, relaxed, undid that and relaxed again, and kept any form that was over 0.04 eV lower with no O–O or metal–metal bond. A wider search can still find lower ones. A sputtered or ALD film isn't made so, and its structure may differ.", "known_errors": "At 34 sites r²SCAN's search was repeated with twice the effort and another seed. Of their 60 forms, 49 kept their energy within 0.05 eV. Seven came out lower, by up to 0.4 eV (about 30% of r²SCAN's gap), and four higher, by up to 0.75. Forms in five compositions were relaxed again in cells eight times as large, in r²SCAN at the lower cutoff and with no new search. Some bare vacancies then gave their electrons to the band, and fell by 0.4 to 1.5 eV (30% of r²SCAN's gap or more), so the small cell can hold forms that a film wouldn't. They were all three neutral ones whose filled level lay within 0.3 eV of the conduction edge, three of 13 from there to 0.7, and seven of nine at +1 within 0.6, but none of 13 deeper forms. With electrons kept at the defect, 39 levels moved by 0.05 eV (root mean square; 4% of that gap), and 81 formation energies by 0.06, but 20 others, in which more than five atoms move over 0.5 Å, by 0.18 (15%). At the same structures, 16 r²SCAN levels differed in VASP by 0.04 eV, and 40 formation energies by 0.07 (root mean squares; 3 and 5% of the gap). From each method's conduction edge, 29 levels lay on average 0.57 eV higher in r²SCAN than in the RPA with G₀W₀'s edge, and 0.40 higher in HSE06 (19 and 14% of G₀W₀'s gap). DD-PBE0's and HISS's differed from the RPA's by 2 and 5% of it (root mean squares), though their gaps are 17% wider. Those tests were made before the hydroxyl was searched at −1. With about twice the starts its energy stayed within 0.05 eV at 17 of 24 sites, fell at six, by up to 0.3 eV (about 25% of r²SCAN's gap), and rose at one, by 0.4. A site then also starts from the whole cell's other minima, which lowered about one in eight, by a median of 0.3 eV and up to 1.2. Others may be missed by as much. In cells eight times as large, 20 forms with two electrons trapped beside one H were relaxed again too. Five of the nine whose filled level lay over r²SCAN's conduction edge or within 0.3 eV of it gave them to the band, but none of 11 deeper ones. With their electrons kept, their levels moved by 0.05 eV (root mean square; 3% of r²SCAN's gap). With the hydroxyl, 13 r²SCAN levels differed in VASP by 0.02 eV (2% of the gap), and 11 lay on average 0.57 eV over the RPA's, HSE06's 0.36 over, DD-PBE0's 0.04 under and HISS's 0.06 over (19, 12, 1 and 2% of G₀W₀'s gap). The correction for images puts its whole charge at the H, which by a model of two point charges lowers its level by about 0.02 eV.", "lab_check": "We found no measured thermodynamic level or formation energy of this defect in an amorphous film, so those and their trends with composition are unchecked. r²SCAN and HSE06 make H a shallow donor in crystalline ZnO, In₂O₃ and β-Ga₂O₃, as H or muonium is observed to be, while DD-PBE0 and HISS put its (+1/−1) level 0.3 eV under β-Ga₂O₃'s conduction edge. In dense amorphous InGaZnO₄ each method makes the lowest H⁺ stabler than the lowest H⁻ up to the conduction edge, in all eight cells, and in HSE06 no neutral atom was stable at any of 58 sites, as measured carriers and muons imply. A hydroxyl beside two trapped electrons, which was searched after that check, is stabler than the cell's lowest H⁺ at the edge in one of them in DD-PBE0 and HISS, and in none in r²SCAN or HSE06. With no bar set, H⁻'s filled level there (at the 50 or so sites where it stood out from the valence band) was on average 27% shallower in HSE06 than a measured state that grows with H but may be OH's, and 3 to 6% deeper in HISS and DD-PBE0. Five of hydrogen's harmonic wavenumbers in crystalline ZnO and In₂O₃ were 5.3% from measured ones in r²SCAN (root mean square, with the stretches' anharmonicity taken out), which just misses our bar of 5%. HSE06's gap of amorphous InGaZnO₄ is 21% under measured ones, and DD-PBE0's and HISS's are 8 to 9% over.", "cell": {"atoms": "In18 Ga18 Zn36 O90", "side_Å": 12.61, "film's_density_g/cm³": 5.67}, "site": "cell 3, site 109, an O that was chosen at random, apart from its cell's others", "cell's_gap_eV": {"r²SCAN": 1.29, "HSE06": 2.4, "DD-PBE0": 3.38, "HISS": 3.33, "HSE06, relaxed": 2.46}, "calculated_static_permittivity_in_the_correction": 11.5, "charges": [{"charge": "+1", "starting_structures": "55, of which 12 went to another place or bonding", "hydrogen_is": "a hydroxyl", "hydrogen": [{"nearest_O_Å": 0.988, "next_O_Å": 1.95, "between_those_O_Å": 2.9, "nearest_O's_metals": "Zn at 2.03 Å (4 O), Zn at 2.07 Å (4 O), In at 2.27 Å (6 O)", "Bader_charge_e": 0.6}], "from_the_chosen_site_Å": 3.42, "film's_change": {"furthest_move": "O by 0.52 Å", "move_over_0.5_Å": "1 O"}, "atoms_within_3.5_Å_xyz": "H 0.00 0.00 0.00; O 0.29 0.15 0.93; O -0.25 -0.84 -1.74; Zn 0.47 -1.91 1.09; Zn -1.32 0.98 1.85; Zn 0.54 0.79 -2.33; O 2.07 1.20 -1.22; In 2.04 1.59 0.79; O -1.17 -2.59 0.35; Zn 1.30 -2.22 -1.64; O -2.67 -0.35 1.61; O 2.12 -2.41 0.15; O -2.27 2.26 0.52; Ga -1.93 -1.16 -2.44; O -0.62 2.39 -2.42; O 0.43 3.28 1.04; Zn -3.32 0.95 -0.50", "H's_wavenumbers_cm⁻¹": [3320, 1038, 944], "formation_energy_eV": {"r²SCAN": -0.93, "HSE06": -0.77, "DD-PBE0": -0.38, "HISS": -0.5, "HSE06, relaxed": -0.72}, "of_which_the_images'_correction_in_r²SCAN_eV": 0.12, "a_lower_form_one_hop_away": {"hop": "the proton moves to another O", "barrier_in_r²SCAN_eV": 0.29, "formation_energy_eV": {"r²SCAN": -1.05, "HSE06": -0.89, "DD-PBE0": -0.49, "HISS": -0.59, "HSE06, relaxed": -0.84}}, "to_add_for_a_free_energy_eV": {"for its H, against 0.05 bar of H₂": {"100 °C": 0.45}}}, {"charge": "0", "searched_without": "any start from the hydroxyl beside trapped electrons, which with one electron may be a form too, and the lowest", "starting_structures": "2, of which 2 gave electrons to the conduction band", "no_form": "r²SCAN found none here, and the hybrids weren't tried."}, {"charge": "−1", "searched_as": "H⁻ on metal", "starting_structures": "45, of which 7 went to another place or bonding and 13 gave electrons to the conduction band", "hydrogen_is": "H on metal", "hydrogen": [{"nearest_O_Å": 2.233, "its_metals": "Ga at 1.56 Å (3 O), Zn at 1.93 Å (4 O)", "Bader_charge_e": -0.42}], "from_the_chosen_site_Å": 3.28, "film's_change": {"furthest_move": "O by 1.04 Å", "move_over_0.5_Å": "1 O", "bonds_broken": "1 Ga–O", "bonds_made": "1 Zn–O"}, "atoms_within_3.5_Å_xyz": "H 0.00 0.00 0.00; Ga 0.53 1.45 -0.22; Zn -1.43 -0.95 0.87; O 0.05 -0.43 2.19; Zn -1.10 0.28 -2.03; O 0.42 -0.85 -2.14; O -0.93 2.12 -1.19; O -2.54 -0.10 -0.58; O 1.23 2.17 1.30; O 2.08 1.44 -1.28; O -1.09 -2.73 0.11; In 1.76 -1.59 1.76; Zn -2.56 1.87 -0.02; Ga 2.03 0.02 -2.49; O 2.04 -2.54 -0.13; In 0.46 -2.87 -1.65; In 0.28 1.46 3.11; O 3.34 -0.28 0.92", "H's_wavenumbers_cm⁻¹": [1903, 909, 686], "highest_filled_Kohn–Sham_level_with_over_8%_on_H,_where_near_or_over_the_valence_edge_eV": {"HSE06": -2.15, "DD-PBE0": -3.13, "HISS": -3.04, "HSE06, relaxed": -2.18}, "formation_energy_eV": {"r²SCAN": 1.68, "HSE06": 1.5, "DD-PBE0": 1.07, "HISS": 1.08, "HSE06, relaxed": 1.48}, "of_which_the_images'_correction_in_r²SCAN_eV": 0.1, "a_lower_form_one_hop_away": {"hop": "H moves among the metals", "barrier_in_r²SCAN_eV": 0.38, "formation_energy_eV": {"r²SCAN": 1.66, "HSE06": 1.58, "DD-PBE0": 1.16, "HISS": 1.23, "HSE06, relaxed": 1.56}}, "to_add_for_a_free_energy_eV": {"for its H, against 0.05 bar of H₂": {"100 °C": 0.33, "250 °C": 0.45}}}, {"charge": "−1", "searched_as": "a hydroxyl beside two trapped electrons", "starting_structures": "101, of which 60 gave electrons to the conduction band, 4 trapped their charge elsewhere in the film and 6 went to another place or bonding", "hydrogen_is": "a hydroxyl", "hydrogen": [{"nearest_O_Å": 0.986, "next_O_Å": 2.01, "between_those_O_Å": 2.96, "nearest_O's_metals": "Zn at 1.97 Å (4 O), Zn at 2.05 Å (4 O), In at 2.31 Å (5 O)", "Bader_charge_e": 0.59}], "trapped_electrons": {"of_the_highest_filled_level": "Zn with 3 O has 19% (and gains 0.47 e), In with 5 O has 16% (and gains 0.46 e)", "closest_of_those_metals": "Zn–In at 2.95 Å, against 3.41 in the perfect film"}, "from_the_chosen_site_Å": 2.85, "film's_change": {"furthest_move": "O by 1.49 Å", "move_over_0.5_Å": "2 O", "bonds_broken": "1 Zn–O"}, "atoms_within_3.5_Å_xyz": "H 0.00 0.00 0.00; O -0.47 0.75 0.44; O 0.73 -1.20 -1.43; Zn -2.32 0.65 -0.25; Zn -0.14 0.31 2.41; Zn 1.53 0.50 -1.89; O -2.20 -1.26 -0.78; O 1.69 -0.20 2.17; Ga -0.93 -1.55 -2.11; O 0.36 2.09 -2.00; O -0.07 -2.84 0.82; In -0.12 2.98 -0.05; Zn 1.56 -2.05 1.60; O -1.61 -0.91 2.53; O 3.03 0.68 -0.70", "H's_wavenumbers_cm⁻¹": [3354, 1004, 882], "trapped_electrons'_Kohn–Sham_level_eV": {"r²SCAN": -0.12, "HSE06": -0.61, "DD-PBE0": -1.44, "HISS": -0.99, "HSE06, relaxed": -0.76}, "formation_energy_eV": {"r²SCAN": 1.54, "HSE06": 1.38, "DD-PBE0": 1.01, "HISS": 1.26, "HSE06, relaxed": 1.35}, "of_which_the_images'_correction_in_r²SCAN_eV": 0.08, "to_add_for_a_free_energy_eV": {"for its H, against 0.05 bar of H₂": {"100 °C": 0.44}}, "relaxed_at_+1,_in_r²SCAN_at_the_lower_cutoff": {"over_the_form_given_at_+1_eV": 0.92, "film's_furthest_atom_from_its_first_place_Å": 0.84}}], "level_(+1/−1)_from_the_conduction_edge_eV": {"r²SCAN": 1.24, "HSE06": 1.08, "DD-PBE0": 0.69, "HISS": 0.79, "HSE06, relaxed": 1.03}, "that_level_with_each_form_at_−1_eV": {"searched as H⁻ on metal": {"r²SCAN": 1.31, "HSE06": 1.14, "DD-PBE0": 0.73, "HISS": 0.79, "HSE06, relaxed": 1.1}, "searched as a hydroxyl beside two trapped electrons": {"r²SCAN": 1.24, "HSE06": 1.08, "DD-PBE0": 0.69, "HISS": 0.88, "HSE06, relaxed": 1.03}}, "that_level_with_the_lower_forms_one_hop_away_eV": {"r²SCAN": 1.3, "HSE06": 1.13, "DD-PBE0": 0.75, "HISS": 0.91, "HSE06, relaxed": 1.09}, "stable_charge_at_the_conduction_edge,_before_any_hop": {"r²SCAN": "+1", "HSE06": "+1", "DD-PBE0": "+1", "HISS": "+1", "HSE06, relaxed": "+1"}, "those_methods_agree_on_it": true, "repeats": [{"method": "r²SCAN in VASP 6.6.1, with its usual PAW potentials (In_d, Ga_d, Zn, O and H), at 600 eV and at the same k-point and structures. Where a filled level lies within 0.5 eV of the conduction edge, the lower of a singlet and a triplet is taken. A charged cell's PBEsol start warns of BRMIX, as it begins from neutral atoms. The gases, the alignment, the gap and the edge are VASP's own, the last two from a run at Γ alone.", "cell's_gap_eV": 1.25, "formation_energy_by_charge,_with_the_first_form_at_−1_eV": {"+1": -0.89, "−1": 1.71}, "level_(+1/−1)_with_the_first_form_at_−1,_from_the_conduction_edge_eV": 1.3}], "notes": ["In the first form at −1, the film doesn't go back once the defect is undone, but in r²SCAN stays 0.12 eV over where it began.", "In the second form at −1, in r²SCAN, the highest filled level lies over the conduction edge or within 0.3 eV of it, so in a larger cell the band may take its electrons."], "note_on_the_runs": "A run of rough relaxations has up to four, with the time of all and the steps of the longest.", "run_times": ["rough r²SCAN relaxations of a search, in our DFT code, 31 runs (162 to 163 atoms): 47 to 613 s each on 8 vCPUs (AMD EPYC, Intel Xeon).", "relaxations with a learned potential, and not DFT, 2 runs (163 atoms): 5 to 7 s each on one shared H100.", "r²SCAN relaxation and single point, in our DFT code, 5 runs (162 to 163 atoms): 172 to 451 s each on 8 vCPUs (AMD EPYC, Intel Xeon).", "single points in HSE06, DD-PBE0, HISS, with the search for lower states, in our DFT code, 3 runs (162 to 163 atoms): 36 to 54 s each on one H200.", "HSE06 relaxation and single point, in our DFT code, 3 runs (162 to 163 atoms): 20 to 26 s each on one H200.", "r²SCAN force constants by finite differences, in our DFT code, 3 runs (163 atoms): 251 to 726 s each on 8 vCPUs (AMD EPYC, Intel Xeon).", "the molecule H₂ in each method, in our DFT code (2 atoms): 43 s on one H200.", "rough r²SCAN relaxations of a search, in our DFT code, 28 runs (162 to 163 atoms): 106 to 1,804 s each on 4 vCPUs (AMD EPYC, Intel Xeon).", "single points in HSE06, DD-PBE0, HISS, with the search for lower states, in our DFT code (163 atoms): 44 s on one H100.", "HSE06 relaxation and single point, in our DFT code (163 atoms): 33 s on one H100.", "single points in r²SCAN, HSE06, DD-PBE0, HISS, with the search for lower states, in our DFT code (162 atoms): 102 s on one H200.", "single points in HSE06, with the search for lower states, in our DFT code (162 atoms): 33 s on one H200."]}